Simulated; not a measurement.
{"formula": "Eu2Pt2In", "space_group": "C2/c", "property": "magnetic ground state among collinear orders", "method": {"name": "r²SCAN", "program": "dft", "known_error": "On compounds whose moments are Eu's in our tests, it told rightly whether a magnet has a net moment or is an antiferromagnet in 40 of 65, gave a net moment to 25 of the 51 antiferromagnets, and gave moments to all 6 that have no magnetic order. Its competing phases and elements may have used one too. Put on one zero, their energies agreed within 0.13 meV per atom in nine of ten, but about one magnetic run in fifty ended in another state."}, "notes": ["The moments are spins alone, and a site's is that within a sphere whose radius is about 0.4 of its atom's shortest bond.", "The values with spin–orbit coupling rest on a further run, with no atom moved and the spins started along c. All the others leave it out.", "The polarisation is averaged over about 0.1 eV.", "Eu's filled 4f levels lie too high, and can add states of one spin at the Fermi level, so the polarisation may be far too large.", "r²SCAN puts Eu's filled 4f levels too high, which narrows the gap of a compound of divalent Eu or closes it, and its volume can be 5% too small.", "r²SCAN can choose the wrong magnetic order in a metal."], "caution": "Some of these results are doubtful; see the notes after them.", "structure": {"cell": {"a": 10.222, "b": 5.823, "c": 8.254, "beta": 104.33}, "sites": [["Eu", "8f", 0.1476, 0.148, 0.148], ["Pt", "8f", 0.1371, 0.3626, 0.5016], ["In", "4e", 0, 0.6507, 0.25]], "relaxed_in": "r²SCAN", "starting_structure": "a calculated one from the Materials Project"}, "values": {"magnetic_order": "ferromagnetic", "kind_of_order_is_decided_in_this_method": true, "net_moment_μB_per_formula_unit": 14.04, "magnetisation_T": 1.37, "site_moments_μB": {"Eu": 6.79, "Pt": -0.05}, "spin_polarisation_at_fermi_level_percent": 53, "with_spin_orbit": {"sizes_of_spin_moments_μB": {"Eu": 6.74}, "net_spin_moment_μB_per_formula_unit": 14.01}, "without_it_on_the_same_k_points": {"sizes_of_spin_moments_μB": {"Eu": 6.79}, "net_spin_moment_μB_per_formula_unit": 14.12}, "list_of_orders": [{"order": "parallel spins", "energy_meV_per_magnetic_atom": 0}, {"order": "spins opposed in all of the Eu–Eu pairs at 3.74 Å, 1/3 at 3.79 Å and all at 5.31 Å", "energy_meV_per_magnetic_atom": 9.8}, {"order": "spins opposed in none of the Eu–Eu pairs at 3.74 Å, 1/3 at 3.79 Å and none at 5.31 Å", "energy_meV_per_magnetic_atom": 10.0}, {"order": "spins opposed in all of the Eu–Eu pairs at 3.74 Å, 1/3 at 3.79 Å and none at 5.31 Å", "energy_meV_per_magnetic_atom": 11.5}]}, "ground_state": {"method": "r²SCAN", "program": "dft", "energy_above_hull_meV_per_atom": 0}, "notes_on_the_results": {"notes": ["By their coarse meshes of k-points, the list's energies can be several meV off.", "Learned potentials relaxed some other structures of this formula and put them higher, and DFT didn't calculate them, so one may still be lower.", "This is the lowest state found from ten collinear starts. The list's distances and energies, per Eu, are from rougher runs with fewer k-points, on the structure relaxed from parallel spins. With the two compared states relaxed and with the full k-points, the best other state lies 10.4 meV per Eu higher. The list leaves out further states, from +16.5 up.", "Spin–orbit coupling takes the ground state's density of states at the Fermi level from 0.65 to 1.02 per eV per atom. So large a change may come from a sharp peak, and is then unreliable."]}}